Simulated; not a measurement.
{"formula": "Sc12Ni5Zn", "space_group": "Immm", "property": "relaxed structure and formation energy", "method": {"name": "r²SCAN", "program": "dft", "known_error": "On alloys and other crystals with few anions or none in our tests, it missed measured formation enthalpies by 0.05 eV per atom and volumes by 1.5% on average. Its competing phases and elements may have used any of our builds. Put on one zero, their energies agreed within 0.13 meV per atom in nine of ten, but about one magnetic run in fifty ended in another state."}, "notes": ["A learned potential took the relaxation's first steps, and DFT finished it. No distortion of lower symmetry was looked for, except any that an order of spins or orbitals brings, so the crystal may be unstable against one.", "The hull is built from a list of measured and predicted phases of these elements, in the same method. Most of those were relaxed by a learned potential and then loosely by DFT, which in a few left the potential's cell as it was.", "In our tests the cohesive energies of 22 transition metals missed by 0.4 eV per atom on average, and a compound carries its elements' errors in proportion.", "The states at the Fermi level are averaged over about 0.1 eV.", "A label such as Sc1 counts that element's sites, in the structure's order.", "The formation energy is relative to hcp Sc (ferromagnetic in r²SCAN, unlike the real metal; the moments lower that metal by about 40 meV per Sc atom), ferromagnetic fcc Ni and hcp Zn.", "Our list of phases has no other structure of this formula, so none was compared."], "values": {"formation_energy_eV_per_atom": -0.319, "energy_above_hull_meV_per_atom": 13, "cohesive_energy_eV_per_atom": 4.38, "band_gap_eV": 0.0, "states_at_fermi_level_per_eV_per_atom": 0.9, "unenhanced_sommerfeld_coefficient_mJ_per_K2_per_mol_of_atoms": 2.12, "density_g_per_cm3": 4.32, "volume_Å3_per_atom": 19.19, "magnetic_order": "none", "dimensions_of_bonding": 3, "is_polar": false, "nearest_neighbours_Å": {"Ni–Ni": 2.29, "Sc–Ni": 2.51, "Sc–Zn": 2.97}, "neighbours": {"Sc1": "3 Ni (1 at 2.54 and 2 at 2.70 Å), 1 Zn at 3.04 Å and 9 Sc at 3.15 to 3.36 Å", "Sc2": "3 Ni (1 at 2.51, 1 at 2.69 and 1 at 2.97 Å), 1 Zn at 2.97 Å and 9 Sc at 3.21 to 3.37 Å", "Sc3": "4 Ni (2 at 2.74, 1 at 2.85 and 1 at 2.90 Å), 9 Sc at 3.16 to 3.36 Å and 1 Zn at 3.38 Å", "Ni1": "8 Sc (4 at 2.69 and 4 at 2.90 Å) and 2 Ni at 3.07 Å", "Ni2": "8 Sc (2 at 2.51, 4 at 2.70 and 2 at 2.85 Å) and 2 Ni at 2.58 and 3.07 Å", "Ni3": "1 Ni at 2.29 Å and 8 Sc (2 at 2.54, 4 at 2.74 and 2 at 2.97 Å)", "Zn": "12 Sc (4 at 2.97, 4 at 3.04 and 4 at 3.38 Å) [icosahedron]"}, "lowest_mixture_of_other_formulas": [{"formula": "Sc2Ni", "space_group": "Pnma", "share_of_atoms": 0.667, "formation_energy_eV_per_atom": -0.337, "structure_is_by_analogy": true}, {"formula": "Sc10NiZn3", "space_group": "P6_3/mmc", "share_of_atoms": 0.259, "formation_energy_eV_per_atom": -0.282, "structure_is_by_analogy": true}, {"formula": "ScNi", "space_group": "Pm-3m", "share_of_atoms": 0.074, "formation_energy_eV_per_atom": -0.466, "structure_is_from": "the Materials Project"}], "energy_above_that_mixture_meV_per_atom": 13}, "structure": {"cell": {"a": 8.719, "b": 8.725, "c": 9.083}, "sites": [["Sc", "8l", 0, 0.2974, 0.3264], ["Sc", "8m", 0.193, 0, 0.231], ["Sc", "8n", 0.1811, 0.279, 0], ["Ni", "2a", 0, 0, 0], ["Ni", "4e", 0.352, 0, 0], ["Ni", "4j", 0.5, 0, 0.3737], ["Zn", "2c", 0.5, 0.5, 0]], "relaxed_in": "r²SCAN", "before_relaxation": {"source": "a calculated one from the Alexandria database", "space_group": "Immm", "cell": {"a": 8.723, "b": 8.759, "c": 9.144}, "sites": [["Sc", "8l", 0, 0.2963, 0.3255], ["Sc", "8m", 0.193, 0, 0.2328], ["Sc", "8n", 0.1808, 0.2773, 0], ["Ni", "2a", 0, 0, 0], ["Ni", "4e", 0.3517, 0, 0], ["Ni", "4j", 0.5, 0, 0.3727], ["Zn", "2c", 0.5, 0.5, 0]]}}, "notes_on_the_results": {"notes": ["The relaxed crystal is itself among the listed phases, one from Alexandria.", "No lower state came from starting with parallel or opposed spins. The first, coarse run had moments, which died in the relaxation."]}, "run_times": {"relaxation_and_ground_state": ["The learned potential PET-OMat, first guess at the structure, which DFT may not use (18 atoms): 7 s on 4 vCPUs (Intel Xeon).", "r²SCAN single point, 2 runs (18 atoms): 15 s (5×5×5 k-mesh, light settings) and 51 s (3×3×3 k-mesh, spin-polarised) on 4 vCPUs.", "r²SCAN single point, 16 runs: from 8 s (18 atoms, 192 k-points, light settings) to 1.8 min (18 atoms, 5×5×5 k-mesh, spin-polarised, light settings) on 16 vCPUs, summing to 8.0 min.", "r²SCAN relaxation, 2 runs (18 atoms, 108 k-points, spin-polarised, 5 steps): 36 to 43 s each on 16 vCPUs (AMD EPYC).", "r²SCAN single point with band energies (18 atoms, 5×5×5 k-mesh, bands at 153 k-points): 18 s on 16 vCPUs (AMD EPYC).", "Together these used 2.6 vCPU-hours."]}}